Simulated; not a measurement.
{"formula": "Zn4V2O9", "space_group": "P2_1", "property": "point defect", "of": {"defect": "Si on V's site", "site": ["V", "2a", 0.3598, 0.1894, 0.5202]}, "method": {"name": "HSE06 supercell at one k-point, with the atoms held where r²SCAN left them after a search in PBEsol, and corrected for its size", "program": "VASP 6.6.1, with our DFT code for the band gap and the permittivities, and pydefect 0.10.1 for the correction", "known_error": "Only two deep acceptors' levels were checked, which were 0.06 and 0.13 eV deeper than measured."}, "notes": ["Only the nearest neighbours are listed, so longer bonds may be left out.", "In such a compound of V, HSE06's gap may be too wide as well as too narrow, and the levels' depths err with it.", "The remaining notes are on the crystal's structure and ground state.", "In our tests on thirteen oxides of pentavalent V, the gap in r²SCAN was from 13% narrower than the measured one to 30% wider, and more often wider."], "caution": "Some of these results are doubtful; see the notes after them.", "values": {"host_band_gap_eV": 3.99, "stable_charges": [0, -1], "transition_levels": [{"charges": "0/-1", "above_valence_band_eV": 0.57, "below_conduction_band_eV": 3.42}]}, "structure": {"cell": {"a": 9.668, "b": 8.135, "c": 10.326, "beta": 117.27}, "sites": [["Zn", "2a", 0.0635, 0, 0.2366], ["Zn", "2a", 0.0664, 0.3882, 0.2273], ["Zn", "2a", 0.1936, 0.7517, 0.0823], ["Zn", "2a", 0.2518, 0.0068, 0.7402], ["Zn", "2a", 0.2607, 0.3816, 0.7376], ["Zn", "2a", 0.285, 0.7031, 0.3885], ["Zn", "2a", 0.3976, 0.4536, 0.2069], ["Zn", "2a", 0.4403, 0.0301, 0.2824], ["V", "2a", 0.0425, 0.7037, 0.5565], ["V", "2a", 0.144, 0.1748, 0.0035], ["V", "2a", 0.3598, 0.1894, 0.5202], ["V", "2a", 0.4678, 0.6776, 0.9696], ["O", "2a", 0.0115, 0.1824, 0.0794], ["O", "2a", 0.0581, 0.878, 0.6616], ["O", "2a", 0.0796, 0.5307, 0.6683], ["O", "2a", 0.0716, 0.3144, 0.8707], ["O", "2a", 0.131, 0.1964, 0.6013], ["O", "2a", 0.1377, 0.9768, 0.9455], ["O", "2a", 0.1848, 0.718, 0.5096], ["O", "2a", 0.1863, 0.1892, 0.3658], ["O", "2a", 0.2214, 0.5411, 0.2342], ["O", "2a", 0.2591, 0.8911, 0.2555], ["O", "2a", 0.3205, 0.2277, 0.1486], ["O", "2a", 0.3456, 0.195, 0.8852], ["O", "2a", 0.3461, 0.6294, 0.0454], ["O", "2a", 0.3825, 0.3713, 0.6076], ["O", "2a", 0.3972, 0.0253, 0.6404], ["O", "2a", 0.4154, 0.8555, 0.878], ["O", "2a", 0.4482, 0.5263, 0.8454], ["O", "2a", 0.4987, 0.1765, 0.4597]], "relaxed_in": "r²SCAN", "starting_structure": "a measured one from the Crystallography Open Database"}, "ground_state": {"method": "r²SCAN", "program": "our DFT code", "energy_above_hull_meV_per_atom": 8, "magnetic_order": "none"}, "notes_on_the_results": {"notes": ["Charges from +1 to −1 were calculated, in a supercell of 120 atoms whose images lie 10.4 Å apart. There, at one mean-value k-point, away from Γ, VASP relaxed nine defect structures with PBEsol, and then, with r²SCAN, the best at each charge that the defect held. A relaxation stops, often at its first step in the second functional, once it is predicted to gain under 4 meV more in the first or 8 meV in the second, and that gain is counted. One that runs out of steps may have up to 50 meV left. The size correction (after Kumagai and Oba) uses a static permittivity of 10.6 to 14.1 by axis. Of three sites it is on the one that is lowest at a charge of −1, by 0.11 and 0.40 eV in PBEsol. Its other charges were started only there, and on another site its levels may differ. Of the four sites that V has, only three were calculated.", "VASP then ran HSE06 on three of the defect's structures and on the perfect cell, with the atoms held. Those are the states that were stable in r²SCAN or might become so, and the hybrid hasn't tested any other charge. The valence-band top is the perfect cell's highest level, moved by r²SCAN's step from its k-point to the true top, and the gap of 4.0 eV is HSE06's by our DFT code.", "As the Fermi level rises through the gap, the defect's charge goes from 0 to −1. (0/−1) lies 0.57 eV above the valence-band top and 3.42 eV below the conduction-band bottom. No positive state was found to be stable in the gap.", "Counting from the valence-band top, the study from r²SCAN's energies, in the same gap, has (0/−1) at 0.93 eV.", "At a charge of −1, it has 4 O at 1.63 to 1.65 Å, where V had 4 O at 1.69 to 1.74 Å. At a charge of 0, with one unpaired electron and 81% of the atoms' spin on two O, it has 4 O at 1.61 to 1.68 Å, where V had 4 O at 1.69 to 1.74 Å.", "At a charge of 0, HSE06 leaves a force of 0.8 eV/Å, net of any in the perfect cell, on an atom, so that state might gain up to some tenths of an eV by relaxing."]}, "run_times": {"this_property": ["Our DFT code, r²SCAN single point (60 atoms, 16 k-points): 45 s on 4 vCPUs (Intel Xeon 6975P-C).", "Our DFT code, HSE06 single point with band energies (60 atoms, 20 k-points, bands at 2 k-points): 34 min on 32 vCPUs (AMD EPYC).", "Our DFT code, r²SCAN single point with band energies (60 atoms, 30 k-points, bands at 4 k-points): 80 s on 4 vCPUs (AMD EPYC 9R45).", "Our DFT code, r²SCAN DFPT Γ-point phonons, permittivity and Born charges with their ground state (60 atoms, 24 k-points, further k-points of its own for the field's response): 14 min on 16 vCPUs (AMD EPYC).", "pydefect, finite-size charge corrections, 18 runs: 2 to 4 s each on 4 vCPUs, summing to 50 s.", "Its runs, timed or not, include those on the perfect crystal, and the semilocal search for the defect's structures."]}}